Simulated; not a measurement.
{"formula": "Zr2SnC", "space_group": "P6_3/mmc", "property": "orbital make-up of the electronic states", "method": {"name": "r²SCAN, with Löwdin's projections of the states", "program": "our DFT code", "known_error": "In our tests on 61 crystals, our DFT code and VASP agreed within 0.05 eV on a centre and 1 point on a share nine times in ten, but another choice of orbitals often changes a share by 10 to 60% of itself, and typically moves a centre by 0.1 eV, or by 0.3 for an early metal's d and 0.7 for a metal's p."}, "notes": ["Our DFT code projects the states on free atoms' orbitals, made orthogonal by Löwdin's method, and our own script averages over energy, so counts and shares are approximate.", "A shell's centre is the mean energy of the middle 80% of its filled states, over all its element's atoms, and its marks are the means around their 10% and 90% points. Its count includes its share of the bonds, so a formally empty shell has one too.", "Energies are from the Fermi level, and states are counted down to −17 eV. A shell may have gaps between its marks, so its centre is a mean and needn't be a level. Weight in a distant band can pull a mark far out, and the centre too.", "Densities of states are of both spins, and are converged to about 5%, except beside narrow peaks and in dips. Those at the Fermi level are averaged over about 0.1 eV, so beside a steep edge they take in its tail.", "The rest of the states lies in shells that aren't named, such as most elements' outer s, or in no orbital, as between the atoms. Most metals' empty p shells aren't projected on, so their neighbours' counts and shares take in part of that weight.", "These states are calculated without spin–orbit coupling, which would split Sn 5p."], "structure": {"cell": {"a": 3.375, "c": 14.659}, "sites": [["Zr", "4f", "1/3", "2/3", 0.5851], ["Sn", "2c", "1/3", "2/3", 0.25], ["C", "2a", 0, 0, 0]], "relaxed_in": "r²SCAN", "starting_structure": "a calculated one from the Materials Project"}, "values": {"filled_shells": {"Zr 4d": {"electrons_per_atom": 3.0, "centre_eV": -2.83, "lower_mark_eV": null, "upper_mark_eV": -0.7}, "Sn 5s": {"electrons_per_atom": 1.4, "centre_eV": -7.66, "lower_mark_eV": -9.8, "upper_mark_eV": -3.8}, "Sn 5p": {"electrons_per_atom": 2.8, "centre_eV": -2.99, "lower_mark_eV": null, "upper_mark_eV": -1.4}, "C 2p": {"electrons_per_atom": 3.3, "centre_eV": -3.5, "lower_mark_eV": -4.7, "upper_mark_eV": -2.5}}, "states_at_the_fermi_level_per_eV_per_atom": 0.39, "mean_states_per_eV_per_atom_in_ranges_from_the_fermi_level": {"−1.5 to 0 eV": 0.31, "−0.3 to 0 eV": 0.31, "0 to 0.3 eV": 0.41, "0 to 1.5 eV": 0.48}, "shares_at_the_fermi_level_percent": {"Zr 4d": 74, "Sn 5p": 15, "C 2p": 4, "Sn 5s": 1, "the rest": 6}, "states_at_the_fermi_level_per_eV_per_atom_of_its_element": {"Zr 4d": 0.58, "Sn 5s": 0.021, "Sn 5p": 0.23, "C 2p": 0.061}}, "ground_state": {"method": "r²SCAN", "program": "our DFT code", "energy_above_hull_meV_per_atom": 0, "magnetic_order": "none"}, "notes_on_the_results": {"notes": ["Part of Zr 4d lies far down, among the s bands, which pull its lower mark down to −7.6 eV, so that isn't given as a value.", "Part of Sn 5p lies far down, among the s bands, which pull its lower mark down to −6.8 eV, so that isn't given as a value.", "Within 1.5 eV of the Fermi level the density of states, per eV and atom and averaged over about 0.1 eV, is highest (0.59) at +0.90 eV. Within 1.5 eV of the Fermi level it is lowest (0.26) at −0.90 eV."]}, "run_times": {"this_property": ["Our DFT code, r²SCAN single point with density of states (8 atoms, 432 k-points, 2,420-point k-mesh for the density of states): 20 s on 4 vCPUs (AMD EPYC)."]}}